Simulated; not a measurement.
{"formula": "MgZn2O3", "space_group": "Imm2", "property": "Raman spectrum", "method": {"name": "harmonic modes at Γ, from force constants, Born charges and Raman tensors by perturbation theory in r²SCAN, with Placzek's formula for a powder's areas at 532 nm and 300 K, off resonance", "program": "The DFT code, with our own scripts for the modes, their symmetries and their areas", "known_error": "In our tests on 40 insulators, half of 110 measured Raman lines were met within 1.4%, and nine in ten within 7%; the line of largest area was the one that is measured strongest in 8 of 10 crystals (whose spectra we took from memory), and no efficiency was set against a measured one."}, "notes": ["Strongest means of largest area. Widths aren't calculated, and a narrow line may stand taller.", "Only a few kinds of bond are examined in naming a mode's motion, so it may also stretch others.", "The remaining notes are on the crystal's structure and ground state.", "The gap of an oxide of Zn, Cd, In or tetravalent Sn in r²SCAN is often half the real one."], "caution": "Some of these results are doubtful; see the notes after them.", "values": {"lines_allowed_by_symmetry": 15, "strongest_line_cm-1": 168, "strongest_line_percent_of_area": 35, "strongest_line_efficiency_1e-9_per_cm_per_sr": 11, "total_efficiency_1e-9_per_cm_per_sr": 31, "lines": [{"frequency_cm-1": 119, "symmetry": "A2", "area_percent_of_strongest": 1, "kinetic_energy_and_motion": "Zn 90%"}, {"frequency_cm-1": 168, "symmetry": "B1", "area_percent_of_strongest": 100, "kinetic_energy_and_motion": "Mg 49%, O 30%, Zn 21%"}, {"frequency_cm-1": 195, "symmetry": "A1", "area_percent_of_strongest": 17, "kinetic_energy_and_motion": "Zn 87%"}, {"frequency_cm-1": 199, "symmetry": "B2", "area_percent_of_strongest": 11, "kinetic_energy_and_motion": "Zn 88%"}, {"frequency_cm-1": 307, "symmetry": "B2", "area_percent_of_strongest": 1, "kinetic_energy_and_motion": "Mg 39%, Zn 39%, O 22%"}, {"frequency_cm-1": 307, "symmetry": "A1", "area_percent_of_strongest": 2, "kinetic_energy_and_motion": "Zn 39%, Mg 38%, O 23%"}, {"frequency_cm-1": 402, "symmetry": "B1", "area_percent_of_strongest": 31, "kinetic_energy_and_motion": "O 83%; stretches Zn–O"}, {"frequency_cm-1": 443, "symmetry": "A2", "area_percent_of_strongest": 11, "kinetic_energy_and_motion": "O 90%; stretches Zn–O"}, {"frequency_cm-1": 443, "symmetry": "A1", "area_percent_of_strongest": 28, "kinetic_energy_and_motion": "O 71%, Mg 23%; stretches Zn–O"}, {"frequency_cm-1": 445, "symmetry": "B2", "area_percent_of_strongest": 41, "kinetic_energy_and_motion": "O 72%, Mg 22%; stretches Zn–O"}, {"frequency_cm-1": 512, "symmetry": "A1", "area_percent_of_strongest": 15, "kinetic_energy_and_motion": "O 99%"}, {"frequency_cm-1": 527, "symmetry": "B2", "area_percent_of_strongest": 6, "kinetic_energy_and_motion": "O 97%; stretches Zn–O"}, {"frequency_cm-1": 537, "symmetry": "B2", "area_percent_of_strongest": 5, "kinetic_energy_and_motion": "O 77%, Mg 22%; stretches Mg–O"}, {"frequency_cm-1": 542, "symmetry": "A1", "area_percent_of_strongest": 11, "kinetic_energy_and_motion": "O 76%, Mg 22%; stretches Mg–O and Zn–O"}, {"frequency_cm-1": 545, "symmetry": "B1", "area_percent_of_strongest": 8, "kinetic_energy_and_motion": "O 63%, Mg 37%; stretches Mg–O"}], "optical_modes_by_where_symmetry_allows_them": {"Raman": "2A2", "Raman and infrared": "5A1 + 3B1 + 5B2"}, "mean_electronic_permittivity": 3.7}, "structure": {"cell": {"a": 3.231, "b": 9.662, "c": 4.536}, "sites": [["Mg", "2a", 0, 0, 0], ["Zn", "4d", 0, 0.3333, 0.9961], ["O", "2b", 0, 0.5, 0.7443], ["O", "4d", 0, 0.1656, 0.7481]], "relaxed_in": "r²SCAN", "starting_structure": "a calculated one from the Alexandria database"}, "ground_state": {"method": "r²SCAN", "program": "dft", "energy_above_hull_meV_per_atom": 47, "magnetic_order": "none"}, "notes_on_the_results": {"notes": ["For the three strongest lines, the sites with at least 15% of the kinetic energy are: Mg (49%), O1 (29%) and Zn (21%) in the B1 line at 168 cm⁻¹; O2 (39%), O1 (33%) and Mg (22%) in the B2 line at 445 cm⁻¹; O2 (83%) in the B1 line at 402 cm⁻¹. An element's sites are numbered in the structure's order.", "With a least direct gap of only 1.99 eV in r²SCAN, the Raman strengths are rough, and in our test a gap of 1.2 eV gave ZnO the wrong strongest line. They grow fast as a gap narrows, so any error in the gap shows in them, and a laser of 2.33 eV that is near the real gap, or above it, gives other strengths, by resonance.", "Polar modes are given at their transverse frequencies, with only the Raman area that is scattered within about 15 cm⁻¹ of those. Their longitudinal and oblique waves scatter at other frequencies, up to 638 cm⁻¹, and are left out of the lines, the total and the shares.", "A separate calculation of its harmonic spectrum, by frozen waves, found no imaginary mode at its own wavevectors."]}, "run_times": {"this_property": ["r²SCAN DFPT Γ-point phonons, permittivity and Born charges with their ground state (6 atoms, 192 k-points, further k-points of its own for the field's response): 48 s on 4 vCPUs (Intel Xeon 6975P-C).", "r²SCAN DFPT Raman tensors and χ⁽²⁾ with their ground state (6 atoms, 7×7×7 k-mesh, 11×11×11 k-mesh for the density and further k-points of its own for the field's response): 68 s on 16 vCPUs (AMD EPYC).", "Together these used 21 vCPU-minutes."]}}